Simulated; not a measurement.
{"formula": "Ti3Rh2Pd3", "space_group": "P-62m", "property": "electric field gradients and quadrupole couplings", "method": {"name": "r²SCAN", "program": "our DFT code", "known_error": "In our tests on 74 crystals, 83 quadrupole couplings of various elements lay typically 10% from the measured ones, and within 25% four times in five, though small ones can be far off."}, "notes": ["The gradients are for atoms at rest. Vzz is the tensor's principal value of largest size. A coupling is the size of eQVzz/h, for the isotope's tabulated quadrupole moment Q (Stone, IAEA, INDC(NDS)-0833, 2021).", "The gradient at Pd is what is left of large parts that cancel. In our repeats of gradients over 0.3 × 10²¹ V/m² that passed our other checks, our DFT code's and VASP's sizes differed by over a quarter at 3 of 36 sites of Pd and 12 of 55 of Pt."], "caution": "Some of these results are doubtful; see the notes after them.", "structure": {"cell": {"a": 6.935, "c": 2.921}, "sites": [["Ti", "3f", 0.3992, 0, 0], ["Rh", "2d", "1/3", "2/3", 0.5], ["Pd", "3g", 0.7712, 0, 0.5]], "relaxed_in": "r²SCAN", "starting_structure": "a calculated one from the Alexandria database"}, "values": {"sites": {"Ti": {"Vzz_1e21_V_per_m2": 2.67, "asymmetry": 0.42, "Vzz_axis": "at right angles to c", "isotope": "49Ti", "quadrupole_coupling_size_MHz": 15.9, "highest_NQR_line_MHz": 3.36}, "Rh": {"Vzz_1e21_V_per_m2": 3.1, "asymmetry": 0.0}, "Pd": {"Vzz_1e21_V_per_m2": -3.83, "asymmetry": 0.08, "isotope": "105Pd", "quadrupole_coupling_size_MHz": 61.1, "highest_NQR_line_MHz": 18.3}}}, "ground_state": {"method": "r²SCAN", "program": "our DFT code", "energy_above_hull_meV_per_atom": 73, "magnetic_order": "none"}, "notes_on_the_results": {"notes": ["At Rh and Pd, a coarser mesh of k-points may change the gradient by up to a quarter, or by 0.04 × 10²¹ V/m² where it is small."]}, "run_times": {"this_property": ["Our DFT code, r²SCAN single point with electric field gradients (8 atoms, 4,032 k-points): 25 s on 16 vCPUs (AMD EPYC).", "Our DFT code, r²SCAN single point with electric field gradients (8 atoms, 1,782 k-points): 46 s on 4 vCPUs (AMD EPYC).", "Together these used 9.7 vCPU-minutes."]}}